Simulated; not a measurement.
{"formula": "Ca6Ge2O", "space_group": "Fm-3m", "property": "Seebeck coefficient against doping and temperature", "of": {"carriers": "electrons"}, "method": {"name": "Boltzmann equation at a constant relaxation time, on HSE06's bands with spin–orbit coupling, as our own script fitted them to its levels and r²SCAN's", "program": "The DFT code and BoltzTraP2 26.3.1", "known_error": "In our tests on 16 doped crystals with gaps under 1 eV in r²SCAN, it missed 66 measured coefficients by 20 μV/K in the median, and nine in ten by under 70."}, "notes": ["BoltzTraP2 interpolated the bands from 99 k-points that symmetry leaves distinct, and misses further points near the edges by about 2 meV.", "Each mass is that of one parabolic band with as many electrons and the same conductivity or Seebeck coefficient. Those are of the electrons alone, and count the undoped crystal's own among them.", "While one sign of carrier conducts, the coefficient depends on how the relaxation time changes with energy, and not on its length. The second set of values has scattering in proportion to the density of states, which in doped crystals missed measurements by more, nearly always falling short, and sometimes had the wrong sign.", "Doping only moves the Fermi level in the static crystal's bands, which is crude at 10²¹ per cm³. Phonon drag and polarons are left out, and whether the crystal can be so doped or so heated isn't calculated."], "caution": "Some of these results are doubtful; see the notes after them.", "structure": {"cell": {"a": 9.562}, "sites": [["Ca", "24e", 0.2461, 0, 0], ["Ge", "8c", 0.25, 0.25, 0.25], ["O", "4a", 0, 0, 0]], "relaxed_in": "r²SCAN", "starting_structure": "a calculated one from the Materials Project"}, "values": {"net_doping_per_cm3": [1e+18, 1e+19, 1e+20, 1e+21], "seebeck_coefficient_microvolt_per_K": {"300 K": [-375, -187, -57, -36], "600 K": [-466, -273, -109, -70], "900 K": [-398, -332, -163, -102]}, "seebeck_coefficient_with_scattering_by_density_of_states_microvolt_per_K": {"300 K": [-322, -140, -19, 33], "600 K": [-407, -213, -49, 34], "900 K": [-400, -262, -83, 25]}, "conductivity_over_relaxation_time_1e18_per_ohm_m_s": {"300 K": [0.14, 1.4, 10, 41], "600 K": [0.12, 1.2, 9.4, 42], "900 K": [0.2, 0.97, 8.1, 42]}, "undoped_seebeck_coefficient_microvolt_per_K": {"600 K": -502, "900 K": -353}, "undoped_seebeck_coefficient_with_scattering_by_density_of_states_microvolt_per_K": {"600 K": -654, "900 K": -428}, "undoped_conductivity_over_relaxation_time_1e18_per_ohm_m_s": {"600 K": 0.0067, "900 K": 0.15}, "undoped_carriers_of_each_sign_per_cm3": {"600 K": 4.9e+16, "900 K": 1.3e+18}, "fermi_level_above_the_conduction_band_bottom_eV": {"300 K": [-0.05, 0.02, 0.17, 0.48], "600 K": [-0.16, -0.03, 0.15, 0.46], "900 K": [-0.24, -0.11, 0.1, 0.43]}, "conductivity_mass_in_electron_masses": {"300 K": [0.2, 0.21, 0.27, 0.69], "600 K": [0.24, 0.24, 0.3, 0.68], "900 K": [0.29, 0.29, 0.35, 0.67]}, "seebeck_mass_in_electron_masses": {"300 K": [0.4, 0.4, 0.41, 1.2], "600 K": [0.41, 0.41, 0.43, 1.2], "900 K": [0.45, 0.45, 0.5, 1.2]}, "highest_power_factor_over_relaxation_time_1e10_W_per_m_K2_s": {"300 K": 5.3, "600 K": 20, "900 K": 43}, "doping_at_that_power_factor_per_cm3": {"300 K": 1e+21, "600 K": 1e+21, "900 K": 1e+21}, "seebeck_coefficient_at_that_power_factor_microvolt_per_K": {"300 K": -36, "600 K": -70, "900 K": -102}, "with_a_coefficient_of_at_least_100_microvolt_per_K": {"highest_power_factor_over_relaxation_time_1e10_W_per_m_K2_s": {"300 K": 5.0, "600 K": 12}, "doping_at_that_power_factor_per_cm3": {"300 K": 2e+19, "600 K": 5e+19}, "seebeck_coefficient_at_that_power_factor_microvolt_per_K": {"300 K": -148, "600 K": -151}}, "gap_of_these_bands_eV": 0.79}, "ground_state": {"method": "r²SCAN", "program": "dft", "energy_above_hull_meV_per_atom": 90, "magnetic_order": "none"}, "notes_on_the_results": {"notes": ["The bands are r²SCAN's, corrected by a fit to HSE06's own levels at 48 k-points. Near the edges the fit misses a point that is left out of it by about 4 meV, on average.", "The bands have a gap of 0.79 eV, against a gap of 0.54 eV in r²SCAN with spin–orbit coupling. HSE06 was made self-consistent on a thin k-mesh, which can widen a narrow gap by about 0.05 eV.", "Within 0.3 eV of their bottom, the conduction bands have minima at Γ (one valley, shared by 2 bands).", "The undoped crystal's own electrons and holes change the coefficient by 10 μV/K or more up to 10¹⁸ per cm³ at 900 K, and the second set's often at heavier doping and lower temperature too. Those values hang on the gap, and on giving electrons and holes the same relaxation time.", "The undoped values hang on the gap, and the coefficient above all on the assumption that electrons and holes have the same relaxation time. At 600 K they hold only for a perfect crystal, since a real one's defects can outnumber so few carriers. At 300 K the gap is too wide for the sums to give them.", "The highest power factor is sought among the dopings of 10¹⁷ to 10²¹ per cm³ that give the coefficient the carriers' own sign, and leave the Fermi level within 0.5 eV of the gap. At 300, 600 and 900 K it is still rising at one of those limits. At 300 and 600 K its coefficient is under 100 μV/K in size, so the carriers' own conduction of heat would leave a poor thermoelectric.", "The remaining notes are on the crystal's structure and ground state.", "Another structure of this formula, one from Alexandria in space group P2_1/c, lies 25 meV per atom below the crystal.", "At its size, the gap in r²SCAN is typically 20 to 40% too narrow, by our tests, and can be under half the real one."]}, "run_times": {"this_property": ["r²SCAN+SOC single point with band energies, 4 runs (9 atoms, 5×5×5 k-mesh): from 9 s (bands at 16 k-points) to 19 s (bands at 30 k-points) on 16 vCPUs, summing to 60 s.", "r²SCAN+SOC single point with band energies, 2 runs (9 atoms, 5×5×5 k-mesh): 14 s (bands at 3 k-points) and 25 s (bands at 4 k-points) on 4 vCPUs (Intel Xeon).", "Gaussian-process model of a hybrid's correction to the bands, 3 runs: 1 to 2 s each on 4 vCPUs (Intel Xeon), summing to 4 s.", "HSE06+SOC single point with band energies, 2 runs (9 atoms, 16 k-points, light settings): 48 s (bands at 25 k-points) and 95 s (bands at 20 k-points) on 16 vCPUs.", "BoltzTraP2, band interpolation and Boltzmann transport (9 atoms, 12 bands, 99 irreducible k-points): 7 s on 4 vCPUs (Intel Xeon).", "BoltzTraP2, band interpolation and search for valleys (9 atoms, 12 bands, 99 irreducible k-points): 8 s on 4 vCPUs (Intel Xeon).", "Together these used 58 vCPU-minutes."]}}